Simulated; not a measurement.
{"formula": "Y4RhSn", "space_group": "C2/c", "property": "Bader charges", "method": {"name": "r²SCAN, with Bader's analysis of the density", "program": "our DFT code", "known_error": "In our tests on over 100 crystals, our DFT code's and VASP's mean charges of an element differed by 0.01 e in the median, and by about 0.3 e at most, in perchlorates, where our DFT code's match a calculation with all the electrons."}, "notes": ["A Bader charge is not an oxidation state: in a salt it's usually smaller, and in an alloy it also counts how the atoms share the space.", "Our own script averages the atoms' charges, and gives any maximum of the density on a bond between two like atoms of a non-metal or metalloid to those atoms.", "The values leave out spin–orbit coupling."], "caution": "Some of these results are doubtful; see the notes after them.", "structure": {"cell": {"a": 8.954, "b": 13.604, "c": 6.134, "beta": 116.78}, "sites": [["Y", "8f", 0.1134, 0.1766, 0.0749], ["Y", "8f", 0.2184, 0.4318, 0.3281], ["Rh", "4e", 0, 0.0008, 0.25], ["Sn", "4e", 0, 0.6269, 0.25]], "relaxed_in": "r²SCAN", "starting_structure": "a calculated one from the Alexandria database"}, "values": {"mean_charges_e": null}, "ground_state": {"method": "r²SCAN", "program": "our DFT code", "energy_above_hull_meV_per_atom": 91, "magnetic_order": "ferromagnetic", "kind_of_order_is_decided_in_this_method": false}, "notes_on_the_results": {"notes": ["A run for this analysis departs from the ground state's: a moment differs by 0.40 μB. So one of the two isn't converged, or they are in different states. For that reason its figures, which follow, don't count as the crystal's values.", "Bader charges, in e, as each element's mean: Y +1.24, Rh −2.52 and Sn −2.43.", "The atoms' regions have mean volumes, in Å³, of: Y 22.0, Rh 32.5 and Sn 46.3.", "The remaining notes are on the crystal's structure and ground state.", "The magnetic order is undecided, since a rougher run with opposed spins, which are slight within the atomic spheres, ended near or below parallel spins and wasn't followed up. DFT often gives a metal weak moments that the real one lacks, so this one's may not be real."]}, "run_times": {"this_property": ["Our DFT code, r²SCAN single point with Bader charges, 2 runs (12 atoms, 288 k-points, spin-polarised): 2.5 to 4.8 min each on 16 vCPUs (Intel Xeon)."]}}